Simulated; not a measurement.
{"formula": "SrMg3Rh", "space_group": "P2_1/m", "property": "electric field gradients and quadrupole couplings", "method": {"name": "r²SCAN", "program": "dft", "known_error": "In our tests on 74 crystals, 83 quadrupole couplings of various elements lay typically 10% from the measured ones, and within 25% four times in five, though small ones can be far off."}, "notes": ["The gradients are for atoms at rest. Vzz is the tensor's principal value of largest size. A coupling is the size of eQVzz/h, for the isotope's tabulated quadrupole moment Q (Stone, IAEA, INDC(NDS)-0833, 2021). A site's number counts its element's sites in the structure's order."], "caution": "Some of these results are doubtful; see the notes after them.", "structure": {"cell": {"a": 5.864, "b": 6.247, "c": 7.263, "beta": 113.15}, "sites": [["Sr", "2e", 0.0649, 0.25, 0.3774], ["Mg", "2e", 0.0329, 0.25, 0.8645], ["Mg", "4f", 0.4669, 0.5043, 0.2101], ["Rh", "2e", 0.636, 0.25, 0.5335]], "relaxed_in": "r²SCAN", "starting_structure": "a calculated one from the Alexandria database"}, "values": {"sites": {"Sr": {"Vzz_1e21_V_per_m2": 5.01, "asymmetry": 0.71, "isotope": "87Sr", "quadrupole_coupling_size_MHz": 36.9, "highest_NQR_line_MHz": 5.9}, "Mg1": {"Vzz_1e21_V_per_m2": -1.66, "asymmetry": 0.1, "Vzz_axis": "towards a neighbouring Rh", "isotope": "25Mg", "quadrupole_coupling_size_MHz": 8.01, "highest_NQR_line_MHz": 2.4}, "Mg2": {"Vzz_1e21_V_per_m2": 1.1, "asymmetry": 0.4, "Vzz_axis": "at 84° to its shortest bond (to Rh)", "isotope": "25Mg", "quadrupole_coupling_size_MHz": 5.3, "highest_NQR_line_MHz": 1.54}, "Rh": {"Vzz_1e21_V_per_m2": -5.13, "asymmetry": 0.94}}}, "ground_state": {"method": "r²SCAN", "program": "dft", "energy_above_hull_meV_per_atom": 84, "magnetic_order": "none"}, "notes_on_the_results": {"notes": ["At Sr and Rh, a coarser mesh of k-points may change the gradient by up to a quarter, or by 0.04 × 10²¹ V/m² where it is small.", "Where the asymmetry is near 1, Vzz's sign and axis say little."]}, "run_times": {"this_property": ["r²SCAN single point with electric field gradients, 2 runs (10 atoms): 11 s (750 k-points) and 30 s (1,584 k-points) on 16 vCPUs."]}}